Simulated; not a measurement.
{"film": "amorphous Ga–Zn oxide (Ga:Zn = 1:5)", "defect": "an oxygen vacancy", "method": "Plane-wave PAW DFT in VASP 6.6.1, with the potentials In_d, Ga_d_GW, Zn, O and H, at 450 eV, in a periodic amorphous cell of about 72 metal atoms, made self-consistent at the one k-point (¼, ¼, ¼). Each run begins with a rough one in PBEsol, which in a charged cell gives a BRMIX warning, as it starts from neutral atoms. Every run is a single point at a structure that r²SCAN relaxed in our DFT code, in a cell that a learned potential had quenched. A defect's structure is a minimum from a search about one site. It needn't be the lowest there, nor its charge the stable one. The cell has one defect for about 100 O, and a uniform background cancels any charge. Its O are matched to the perfect film's by the least movement, which also names any vacant site, and a distance from the defect is from the nearest of that site and its H. r²SCAN and LAK are meta-GGAs, and HSE06 is a screened hybrid. A shift is a core electron's binding energy, as XPS sees it, less its element's mean in the perfect cell. An initial-state shift has no hole, and is that of the depth of r²SCAN's 1s level, for the metals too. A shift with the hole comes from the cost in total energy of taking an electron from one atom's O 1s, In 3d, Ga 2p or Zn 2p shell and out of the cell, while the valence electrons relax, without spin, and the atoms and the other core electrons are held. That cost less the 1s level's depth is set against its mean over eight O, or two atoms of that metal, drawn at random from the perfect cell, and the difference is added to the initial-state shift. A defect's cell is aligned with the perfect one on the levels of the half of the atoms that lie furthest from the defect. The atoms described are any hydroxyl's O, the nearest metal to any H on metal and, where electrons are trapped, the nearby metal or pair of metals whose spheres gain most s electrons in r²SCAN. Beside an H, those must also match the metals that hold the electrons in our DFT code. If that leaves no O or no metal, the most changed one is added, which is that within 4 Å whose 1s level the defect moves most, up or down. In, Ga and Zn count as bonded to O within 2.65, 2.35 and 2.5 Å, and to H within 2.45, 2.2 and 2.25, and H to O within 1.3.", "film's_making": "The film is modelled by 7 cubic, periodic and stoichiometric cells of 150 atoms, with no surface and no hydrogen of their own. A learned potential cooled each from a melt, at 30 K/ps from 1,900 to 700 K, at no pressure. Most compositions were cooled more slowly, but those like this one then tend to crystallise. 1 more of this film's cells was dropped for beginning to crystallise. r²SCAN relaxed the cells to zero pressure, though a cube keeps a shear stress of about 1 GPa, and aged them: it put a vacancy (neutral, and +2) or a proton at each O, or a hydride beside each metal atom, relaxed, undid that and relaxed again, and kept any form that was over 0.04 eV lower with no O–O or metal–metal bond. A wider search can still find lower ones. A sputtered or ALD film isn't made so, and its structure may differ.", "known_errors": "An initial-state shift can have the wrong sign beside a defect: in our first 450 or so defects, r²SCAN's hole added 0.4 to 1.0 eV at a hydroxyl, and took 0.3 to 1.0 eV from a metal with trapped electrons, 0.2 ± 0.1 from a hydride's metal and 0.1 ± 0.2 from an O beside a vacancy. Beside a charged defect that was alone, with no free carriers, the shifts would be roughly 0.2 eV higher for each positive charge and lower for each negative one, which can be 100% of them, and that isn't added. The few drawn atoms leave the zero of the shifts with a hole unsure by about 0.04 eV, or 8% of a shift of 0.5 eV. In five defects' cells, a cutoff of 600 eV or four k-points moved r²SCAN's shifts by at most 0.01 eV, or 2% of their mean size. Between gases, such shifts were within about 5% of those of PySCF with all electrons, though each metal had only two or three gases. No larger cell was tried, and no second code has repeated a film.", "lab_check": "Against hydroxyls' measured O 1s shifts in eight crystalline hydroxides and oxyhydroxides, r²SCAN's were 14% (0.16 eV) off on average, mostly too small, which passes our bar of 25%. LAK's and HSE06's were 12% off. In amorphous InGaZnO₄, ZnGa₂O₄ and ZnAl₂O₄, seven separations of O 1s from a metal's line, less the same in that metal's own oxide, were 92% (0.23 eV) off in r²SCAN, which misses that bar, though the sources themselves scatter by 0.1 to 0.3 eV. The shifts of metal–metal bonds in GaSe and InSe had the right sign and were 33% too small, but are too few for a test. No shift at a vacancy or a hydride was checked.", "series": "XPS shifts: oxygen vacancies in amorphous Ga–Zn oxide (Ga:Zn = 1:5)", "cell": {"name": "cell 3, site 84", "atoms_with_no_defect": "Ga12 Zn60 O78", "side_Å": 12.41, "film's_density_g/cm³": 5.27}, "charge": "0", "metals_about_the_vacant_site_in_the_perfect_film": "Ga2Zn", "atoms_within_4_Å_of_the_defect_or_described_below,_by_their_numbers_in_this_cell,_xyz_in_Å": "the vacant site: 0.00 0.00 0.00; Ga 9: -1.26 -0.29 0.68; Ga 4: 0.26 -0.49 -1.36; Zn 31: 1.53 1.20 0.81; O 132: 0.88 1.00 -2.33; O 94: -0.86 -1.56 2.03; O 91: -1.96 1.21 1.54; O 108: 1.62 -1.80 -1.43; O 106: 0.73 0.81 2.61; O 114: -2.90 -0.52 -0.28; O 112: -1.14 -0.81 -2.62; O 90: 2.96 -0.08 0.46; Zn 59: 2.22 -1.97 0.47; O 86: 1.33 2.99 0.18; Zn 54: 0.61 2.89 -1.65; Ga 3: 0.55 -1.04 3.20; Ga 5: -2.89 -0.44 -2.10; Zn 20: -1.04 1.53 3.19; O 142: 2.18 -1.61 2.58; Zn 42: -1.05 1.28 -3.53; Zn 24: -3.75 1.00 0.57", "atoms": [{"line": "O 1s of atom 90", "is": "the most changed O within 4 Å", "neighbours_(and_how_many_O_each_metal_has)": "Zn at 1.95 Å (3 O), Zn at 1.97 Å (4 O), Zn at 2.02 Å (4 O), Zn at 2.02 Å (4 O)", "from_the_defect_Å": 2.99, "in_the_perfect_film": "Zn at 1.95 Å (4 O), Zn at 2.00 Å (4 O), Zn at 2.01 Å (4 O), Zn at 2.02 Å (4 O)", "moved_from_there_Å": 0.03, "initial-state_shift_in_r²SCAN_eV": 0.34, "of_which_the_change_from_the_perfect_film_eV": 0.19, "shift_with_the_hole_eV": {"r²SCAN": 0.13, "LAK": 0.11, "HSE06": 0.14}}, {"line": "Ga 2p of atom 4", "is": "a metal with a share of the trapped electrons", "neighbours": "O at 1.88, 1.90 and 1.91 Å; nearest metal Ga at 2.55 Å", "from_the_defect_Å": 1.47, "in_the_perfect_film": "O at 1.82, 1.84, 1.84 and 1.85 Å; nearest metal Zn at 3.05 Å", "moved_from_there_Å": 0.36, "s_electrons_gained_in_r²SCAN": 0.08, "initial-state_shift_in_r²SCAN_eV": 0.45, "of_which_the_change_from_the_perfect_film_eV": 0.28, "shift_with_the_hole_eV": {"r²SCAN": 0.02, "LAK": 0.0, "HSE06": 0.0}}, {"line": "Ga 2p of atom 9", "is": "a metal with a share of the trapped electrons", "neighbours": "O at 1.86, 1.90 and 1.92 Å; nearest metal Ga at 2.55 Å", "from_the_defect_Å": 1.46, "in_the_perfect_film": "O at 1.84, 1.84, 1.86 and 1.86 Å; nearest metal Zn at 2.84 Å", "moved_from_there_Å": 0.4, "s_electrons_gained_in_r²SCAN": 0.07, "initial-state_shift_in_r²SCAN_eV": 0.3, "of_which_the_change_from_the_perfect_film_eV": 0.29, "shift_with_the_hole_eV": {"r²SCAN": -0.12, "LAK": -0.13, "HSE06": -0.14}}], "other_atoms_within_4_Å": {"columns": "the atom (and its neighbours), its distance from the defect in Å, its initial-state shift in r²SCAN, and the change in that from the perfect film, in eV", "rows": ["Zn 31 (3 O, was 4 O) 2.11 1.05 0.85", "O 132 (GaZn3) 2.68 0.30 -0.10", "O 94 (Ga3) 2.70 0.31 -0.02", "O 91 (GaZn3) 2.77 -0.49 -0.04", "O 108 (GaZn3) 2.82 0.51 -0.09", "O 106 (GaZn3) 2.83 0.56 0.13", "O 114 (Ga2Zn) 2.96 0.13 -0.18", "O 112 (Ga2Zn2) 2.97 0.39 -0.08", "Zn 59 (4 O) 3.00 0.57 0.13", "O 86 (Zn4) 3.28 0.43 0.14", "Zn 54 (4 O) 3.39 0.07 -0.06", "Ga 3 (4 O) 3.41 0.05 0.03", "Ga 5 (4 O) 3.60 0.05 -0.09", "Zn 20 (4 O) 3.69 0.22 -0.01", "O 142 (GaZn3) 3.74 0.12 0.04", "Zn 42 (5 O) 3.90 -0.22 -0.09", "Zn 24 (4 O, was 5 O) 3.92 0.19 -0.09"]}, "initial-state_shifts_in_r²SCAN_of_the_cell's_77_O": {"mean_change_from_the_perfect_film_of_the_10_within_4_Å_eV": 0.0, "greatest_eV": {"here": 0.73, "at_the_same_sites_in_the_perfect_film": 0.77}, "number_over_+0.8_eV": {"here": 0, "at_the_same_sites_in_the_perfect_film": 0}}, "mean_seconds_for_one_hole_on_16_vCPUs,_with_the_last_two_starting_from_r²SCAN's_orbitals": {"the start in PBEsol": 180, "r²SCAN": 216, "LAK": 242, "HSE06": 1887}, "run_times": ["r²SCAN ground state, with core levels and field gradients, in VASP, 2 runs (149 to 150 atoms): 329 to 434 s each on 16 vCPUs (AMD EPYC).", "single points with a core hole in r²SCAN, then LAK, then HSE06, in VASP, 3 runs (149 atoms): 1,987 to 2,818 s each on 16 vCPUs (AMD EPYC, Intel Xeon).", "LAK ground state, with core levels and field gradients, in VASP (149 atoms): 481 s on 16 vCPUs (AMD EPYC).", "HSE06 ground state, with core levels and field gradients, in VASP (149 atoms): 2,923 s on 16 vCPUs (Intel Xeon)."]}